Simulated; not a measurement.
{"formula": "Tl2Sn2S5", "space_group": "C2/c", "property": "large polarons", "method": {"name": "r²SCAN+rVV10, by Fröhlich's model and Feynman's solution of it, from the band masses, the Born charges and the vibrations at Γ, with the response to a field in r²SCAN", "program": "dft", "known_error": "In our tests on six simple semiconductors and halides, the electrons' coupling lay within 20% of the value that follows from measurements in five (listed by Devreese, arXiv:cond-mat/0004497) and was half of it in CuCl (whose measured phonon we took from memory), and holes, edges of d or f bands and compounds of Pb, Bi or Po weren't tested."}, "notes": ["Spin–orbit coupling is left out. Where an edge is made of the levels of Tl or Sn, other than s levels, it can change that carrier's mass severalfold, and the other values change with the mass.", "Masses are in electron masses, at the polar phonons' energy from each band edge, and α is the Fröhlich coupling. The model leaves out short-range forces, which can trap a carrier whatever its α.", "Here k is in the reciprocal vectors of the cell that is given.", "The remaining notes are on the crystal's structure and ground state.", "The gap in r²SCAN+rVV10 is typically 20 to 30% too narrow, by our tests."], "values": {"electron_frohlich_coupling": 2.02, "electron_polaron_binding_meV": 47, "electron_polaron_mass_m_e": 1.2, "hole_frohlich_coupling": null, "hole_polaron_binding_meV": null, "hole_polaron_mass_m_e": null, "mean_longitudinal_polar_phonon_meV": 23}, "structure": {"cell": {"a": 11.127, "b": 7.659, "c": 11.554, "beta": 108.38}, "sites": [["Tl", "8f", 0.2205, 0.3263, 0.317], ["Sn", "8f", 0.0934, 0.1577, 0.941], ["S", "4e", 0, 0.674, 0.25], ["S", "8f", 0.0128, 0.1398, 0.1155], ["S", "8f", 0.1962, 0.4515, 0.0396]], "relaxed_in": "r²SCAN+rVV10", "starting_structure": "a measured one from the Crystallography Open Database"}, "ground_state": {"method": "r²SCAN+rVV10", "program": "dft", "energy_above_hull_meV_per_atom": 10, "magnetic_order": "none"}, "notes_on_the_results": {"notes": ["ε∞ is 7.29 and ε₀ is 18.7, and 1/ε∞ − 1/ε₀, as a mean over directions, is 0.0839. The longitudinal polar modes that screen most lie between 8 and 43 meV. One mean stands for them only roughly.", "Electrons, at a point near k = (0, 0.18, 0): the conductivity mass is 0.72, and α uses ⟨√m⟩² = 0.86. Summed over the polar modes, α is 2.02, and with a mean phonon of 23 meV the length √(ħ/2mω) is 13.9 Å. The polaron is bound by 47.4 meV, and its mass is 1.2. With the band's anisotropy, the coupling is taken to add to the polaron's mass as α = 2.46 would in a round band. By direction and band, the masses run from about 0.34 to 1.7 or more, so one mass stands for them only roughly.", "Holes, at a point near k = (0, 0.43, 0): the conductivity mass is 0.89, and α uses ⟨√m⟩² = 1.1. Summed over the polar modes, α is 2.25, and with a mean phonon of 23 meV the length √(ħ/2mω) is 12.5 Å. The polaron is bound by 53.1 meV, and its mass is 1.6. With the band's anisotropy, the coupling is taken to add to the polaron's mass as α = 2.74 would in a round band. By direction and band, the masses run from about 0.46 to 3.7 or more, so one mass stands for them only roughly. None of these numbers for the holes counts as a value, since in r²SCAN+rVV10 another valley at the zone-boundary point k = (1, 0, 0), or a flat stretch of the band, lies within 0.05 eV of their edge, and the model leaves that out."]}, "run_times": {"this_property": ["r²SCAN+rVV10 finite-difference Γ-point phonons with their ground state (18 atoms, 36 k-points): 2.2 min on 16 vCPUs (AMD EPYC).", "r²SCAN DFPT permittivity and Born charges with their ground state (18 atoms, 36 k-points, further k-points of its own for the field's response): 65 s on 16 vCPUs (AMD EPYC).", "r²SCAN+rVV10 single point with band energies, 2 runs (18 atoms, 24 k-points): 47 s (bands at 196 k-points) and 48 s (bands at 197 k-points) on 16 vCPUs (AMD EPYC).", "r²SCAN+rVV10 single point with band energies, 3 runs (18 atoms, 24 k-points): from 10 s (bands at 1 k-point) to 13 s (bands at 5 k-points) on 4 vCPUs (AMD EPYC), summing to 35 s.", "Together these used 80 vCPU-minutes."]}}